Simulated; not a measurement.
{"formula": "DyTmAg2Te4", "space_group": "Cmm2", "property": "refractive index and optical absorption", "method": {"name": "r²SCAN+rVV10 by independent particles, moved to HSE06's gap, without excitons, local fields, phonons or spin–orbit coupling", "program": "our DFT code", "known_error": "We have no test with 4f electrons held in the core, and in our tests on 54 other crystals with direct gaps over 1.2 eV, it missed the refractive index measured below the gap by 3% on average."}, "notes": ["If p, d or f levels of Te form a band edge, spin–orbit coupling mixes them, which can brighten a weak or forbidden transition, though not one that parity forbids, and can shrink the spread between polarisations. The 4f electrons of Dy and Tm are held in the core, so every transition from or to them is missing, and the real crystal can absorb light below these onsets.", "The onsets share the error of HSE06's gap. In our tests on 80 compounds of Cu or Ag, HSE06 missed the measured gap by 0.35 eV on average, and was usually too narrow.", "Coordinates of k are in the reciprocal axes of the conventional cell.", "The remaining notes are on the crystal's structure and ground state.", "Dy and Tm are calculated as trivalent, with their 4f electrons held in the core, so those moments and levels are left out. Their PAW files are pslibrary's, regenerated with an added f projector that was set by agreement with VASP.", "Tm's empty 4f level may really lie below the conduction band, and narrow the gap.", "r²SCAN+rVV10 puts Cu's and Ag's filled d levels too high, so such a compound's gap is typically 0.6 to 1.1 eV too narrow, and can close.", "The ground state's values with spin–orbit coupling are our DFT code's without it, plus the changes that VASP finds in r²SCAN, since our DFT code can't add it with our PAW files that hold 4f electrons in the core."], "caution": "Some of these results are doubtful; see the notes after them.", "values": {"refractive_index_at_long_wavelengths": 3.09, "electronic_permittivity": 9.53, "refractive_index_at_589_nm": 3.75, "refractive_index_at_589_nm_by_polarisation": {"along a": 3.77, "along b": 3.77, "along c": 3.7}, "birefringence_at_long_wavelengths": 0.088, "birefringence_at_589_nm": 0.078, "abbe_number": null, "onset_of_direct_absorption_at_1_per_μm_eV": 1.92, "onset_above_band_gap_eV": 0.52, "onset_of_direct_absorption_at_10_per_μm_eV": 2.54, "direct_absorption_at_589_nm_per_μm": 2.6, "efficiency_of_an_ideal_solar_cell_0.5_μm_thick_by_direct_absorption_percent": 19.2}, "structure": {"cell": {"a": 9.99, "b": 9.996, "c": 4.594}, "sites": [["Ag", "4c", 0.25, 0.25, 0], ["Dy", "2a", 0, 0, 0.1937], ["Tm", "2b", 0, 0.5, 0.8011], ["Te", "4d", 0.2992, 0, 0.2881], ["Te", "4e", 0, 0.2046, 0.7072]], "relaxed_in": "r²SCAN+rVV10", "starting_structure": "a calculated one from the Open Quantum Materials Database"}, "ground_state": {"method": "r²SCAN+rVV10", "program": "our DFT code", "energy_above_hull_meV_per_atom": 0, "magnetic_order_without_4f_moments": "none"}, "notes_on_the_results": {"notes": ["Every transition is moved up by 0.36 eV, which makes the least direct gap 1.43 eV, as in HSE06. The band gap in HSE06 is 1.40 eV, and without phonons nothing is absorbed between the two.", "The transition across r²SCAN+rVV10's least direct gap, at a point near k = (0, 0, 0.04), is forbidden or nearly so: its Kane energy 2|p|²/m is under 0.01 eV. The first transition at that point whose mean Kane energy is 1 eV or more lies 0.54 eV higher.", "Direct absorption that is under 1 per μm, but can still matter in a thick piece, begins at the least direct gap of 1.43 eV.", "Some polarisation reaches 1 per μm at 1.81 eV, and at 2.10 eV all of them do, a spread of 0.29 eV. By axis, it is first reached at 2.10 eV along a, 2.02 eV along b and 1.81 eV along c.", "Up to 8 eV, the mean ε₂, smoothed by 0.1 eV, has peaks of 14 at 2.8 eV and 13 at 3.5 eV.", "Light of 589 nm lies above the direct gap, so the index there is the real part of a complex one, which we haven't tested and which can change fast with the wavelength. The mean index rises by 1.2985 from 656 to 486 nm, for an Abbe number of 2.1, which doesn't count, since the crystal absorbs at or near those wavelengths.", "Sunlight (AM1.5G) offers 33.1 mA/cm² above the band gap of 1.40 eV, of which a film 500 nm thick on a mirror, with no reflection at its front, absorbs 19.2. With only the radiative loss of a perfect absorber with that gap, a film's efficiency would be 19.2%.", "Spin–orbit coupling, which is left out, narrows the least direct gap by an estimated 0.07 eV, and may move the onsets by as much."]}, "run_times": {"this_property": ["Our DFT code, HSE06 single point with band energies (8 atoms, 64 k-points, bands at 3 k-points): 2.7 min on 16 vCPUs (Intel Xeon).", "Our DFT code, r²SCAN+rVV10 single point with independent-particle optics (8 atoms, 64 k-points, 114 bands, k·p interpolation between the k-points): 80 s on 4 vCPUs (Intel Xeon).", "Our DFT code, r²SCAN+rVV10 single point with independent-particle optics (8 atoms, 64 k-points, 1 k-point for the optics, 24 empty bands): 47 s on 4 vCPUs (Intel Xeon).", "Together these used 52 vCPU-minutes."]}}